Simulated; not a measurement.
{"formula": "RbK2TiBr6", "space_group": "P1", "property": "electric field gradients and quadrupole couplings", "method": {"name": "r²SCAN+U+rVV10 (U = 1.4 eV on Ti)", "program": "dft", "known_error": "In our tests on 74 crystals, none a known magnet or with a U, 83 quadrupole couplings lay typically 10% from the measured ones, but small ones can be far off, and in four salts with nearly degenerate d orbitals Fe's Mössbauer splittings were mostly 1.6 to 3 times too large."}, "notes": ["The gradients are for atoms at rest. Vzz is the tensor's principal value of largest size. A coupling is the size of eQVzz/h, for the isotope's tabulated quadrupole moment Q (Stone, IAEA, INDC(NDS)-0833, 2021). A site's number counts its element's sites in the structure's order.", "The gradients are those of the magnetic state, whose order, uneven filling of the orbitals or slight distortion can give a site a gradient or an asymmetry that the structure's symmetry forbids. Where it makes a site's atoms differ, the largest is given. An NQR line leaves out the hyperfine field of that order, which would split it.", "The remaining notes are on the crystal's structure and ground state.", "In our tests on five chlorides and bromides, the gap in r²SCAN with a U was up to 1.5 eV too narrow.", "r²SCAN+U+rVV10 can choose the wrong magnetic order, or give one to a crystal that really has none.", "A U can give moments to a compound with one d electron that really has none, as it does the metal SrVO₃, and VO₂, whose ions really pair.", "With a U, an order of the d orbitals can distort a crystal far more than it really does."], "caution": "The crystal's structure or ground state is in some doubt; see the notes after the results.", "structure": {"cell": {"a": 7.911, "b": 7.916, "c": 7.995, "alpha": 90.14, "beta": 119.59, "gamma": 119.63}, "sites": [["Rb", "1a", 0, 0, 0], ["K", "1a", 0.5568, 0.2786, 0.8358], ["K", "1a", 0.5829, 0.7932, 0.3746], ["Ti", "1a", 0.9847, 0.4922, 0.4753], ["Br", "1a", 0.0782, 0.3932, 0.2373], ["Br", "1a", 0.0914, 0.2768, 0.6979], ["Br", "1a", 0.4239, 0.8185, 0.6959], ["Br", "1a", 0.5513, 0.1622, 0.2373], ["Br", "1a", 0.8484, 0.6875, 0.2383], ["Br", "1a", 0.8817, 0.6054, 0.6979]], "relaxed_in": "r²SCAN+U+rVV10 (U = 1.4 eV on Ti)", "starting_structure": "a calculated one from the Alexandria database"}, "values": {"sites": {"Rb": {"Vzz_1e21_V_per_m2": 1.45, "asymmetry": 0.26, "isotope": "87Rb", "quadrupole_coupling_size_MHz": 4.69, "highest_NQR_line_MHz": 2.37}, "K1": {"Vzz_1e21_V_per_m2": 0.42, "asymmetry": 0.39, "isotope": "39K", "quadrupole_coupling_size_MHz": 0.609, "highest_NQR_line_MHz": 0.312}, "K2": {"Vzz_1e21_V_per_m2": 1.56, "asymmetry": 0.04, "isotope": "39K", "quadrupole_coupling_size_MHz": 2.27, "highest_NQR_line_MHz": 1.14}, "Ti": {"Vzz_1e21_V_per_m2": 8.83, "asymmetry": 0.07, "isotope": "49Ti", "quadrupole_coupling_size_MHz": 52.7, "highest_NQR_line_MHz": 11.3}, "Br1": {"Vzz_1e21_V_per_m2": 16.8, "asymmetry": 0.13, "Vzz_axis": "towards a neighbouring Ti", "isotope": "79Br", "quadrupole_coupling_size_MHz": 125, "highest_NQR_line_MHz": 62.7}, "Br2": {"Vzz_1e21_V_per_m2": 16.8, "asymmetry": 0.13, "Vzz_axis": "towards a neighbouring Ti", "isotope": "79Br", "quadrupole_coupling_size_MHz": 126, "highest_NQR_line_MHz": 63.1}, "Br3": {"Vzz_1e21_V_per_m2": 16.6, "asymmetry": 0.15, "Vzz_axis": "towards a neighbouring Ti", "isotope": "79Br", "quadrupole_coupling_size_MHz": 124, "highest_NQR_line_MHz": 62.0}, "Br4": {"Vzz_1e21_V_per_m2": 16.2, "asymmetry": 0.37, "Vzz_axis": "towards a neighbouring Ti", "isotope": "79Br", "quadrupole_coupling_size_MHz": 121, "highest_NQR_line_MHz": 62.0}, "Br5": {"Vzz_1e21_V_per_m2": 16.9, "asymmetry": 0.23, "Vzz_axis": "towards a neighbouring Ti", "isotope": "79Br", "quadrupole_coupling_size_MHz": 126, "highest_NQR_line_MHz": 63.7}, "Br6": {"Vzz_1e21_V_per_m2": 17.0, "asymmetry": 0.21, "Vzz_axis": "towards a neighbouring Ti", "isotope": "79Br", "quadrupole_coupling_size_MHz": 127, "highest_NQR_line_MHz": 64.0}}}, "ground_state": {"method": "r²SCAN+U+rVV10", "program": "dft", "energy_above_hull_meV_per_atom": 50, "magnetic_order": "ferromagnetic", "kind_of_order_is_decided_in_this_method": false}, "notes_on_the_results": {"notes": ["By Löwdin's projections, Br2's p orbital along the axis of Vzz holds 1.77 electrons, and the two across it 1.92 each on average; Br5's p orbital along the axis of Vzz holds 1.76 electrons, and the two across it 1.93 each on average; Br6's p orbital along the axis of Vzz holds 1.77 electrons, and the two across it 1.92 each on average. These counts move charge from anions to cations, so they compare only between sites with like neighbours, and to about 0.03 electron. In our tests an imbalance of under 0.2 electron followed the gradient poorly.", "The remaining notes are on the crystal's structure and ground state.", "The crystal's structure is within 0.1 Å of space group R3.", "The crystal's relaxation began in space group R3 with 10 atoms in the primitive cell, and didn't keep that symmetry.", "The magnetic order is undecided, since the lowest states are too close to rank with confidence. The spins lie 7.9 Å or more apart and hardly couple, so they would be paramagnetic at all but the lowest temperatures.", "The electrons with a U may settle in several states, and this is the lowest that a search found in this cell."]}, "run_times": {"this_property": ["r²SCAN+U+rVV10 single point with electric field gradients (10 atoms, 144 k-points, spin-polarised): 88 s on 16 vCPUs (Intel Xeon).", "r²SCAN+U+rVV10 single point (10 atoms, 144 k-points, spin-polarised): 2.0 min on 16 vCPUs (Intel Xeon).", "Together these used 56 vCPU-minutes."]}}